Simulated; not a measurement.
{"material": "amorphous Sb₂₇Ge₂₃Te₂₆Se₂₄", "family": "selector and phase-change alloys", "design": {"base": "Te", "second": "Sb", "second_percent": 27, "third": "Se", "third_percent": 24, "fourth": "Ge", "fourth_percent": 23}, "nominal_atomic_percent": {"Ge": 23.0, "Sb": 27.0, "Se": 24.0, "Te": 26.0}, "method": "One cell of this glass, which learned potentials quenched from the melt and DFT then relaxed. One cell's values scatter about the glass's. The melts were cooled under a load, which was chosen to bring six trial glasses near their measured densities. So fast a quench leaves more disorder than a real glass has, and the composition may really crystallise or unmix. VASP then calculated the cells in r²SCAN+rVV10 at one k-point, without spin. A cell counts as relaxed if no force is over 0.15 eV/Å. A learned potential proposes how the ions follow a strain or a field, and directions in which it slides are pinned. That can leave one cell's modulus a fifth too high. The moduli are Voigt's averages, an upper bound. Neighbours are counted within 0.4 Å of the sum of their covalent radii but not across four-membered rings, and their means are over the atoms. The mean bond length averages each kind of bond's median. The formation energy is from the elements' crystals and molecules, whose runs had their own cutoff and k-meshes, with no correction. The electrons' responses are plain r²SCAN's. The spectrum is of independent electrons on a finer mesh, with the empty bands raised by HSE06's shift. Tauc's line is fitted where α is 100,000 to 400,000 per cm. The index is at 1550 nm, from that spectrum alone. The index leaves out the defects' absorption, below the Tauc gap or under 0.25 eV in r²SCAN. A nearly gapless cell's index can be a fifth from the others'.", "check_against_measurements": {"summary": "Against measurements on chalcogenide films and glasses, this method's mean error, and its root-mean-square error in a change, were: density 3% low and 4% (32 cases, and 1 with no value); Young's modulus 14% low and 20% (32 cases); index 7% high and 11% (18 cases); dielectric constant κ 4% high and 24% (8 cases, and 2 with no value); Tauc gap 22% low and 29% (27 cases). Over amorphous materials of all sorts, they were 1% high and 2% for 50 bond lengths, and 1% high and 13% for 53 coordination numbers. Between like materials the Tauc gap did no better than predicting no change. There were too few cases to judge dielectric constant κ. No formation energy or thermal conductivity was compared.", "properties": {"density": {"bar": "met", "least_change_taken_as_resolved": "10%"}, "Young's modulus": {"bar": "missed, with an error in a change of 20%, against a bar of 13% and 44% for predicting no change", "least_change_taken_as_resolved": "22%"}, "refractive index": {"bar": "missed, with an error in a change of 11%, against a bar of 3.5% and 22% for predicting no change", "least_change_taken_as_resolved": "13%"}, "mean bond length": {"bar": "missed, with an error in a change of 2.7% among films, against a bar of 2% and 22% for predicting no change", "least_change_taken_as_resolved": "4%"}, "mean coordination number": {"bar": "missed, with an error in a change of 13% (15% among films), against a bar of 10% and 69% for predicting no change", "least_change_taken_as_resolved": "17%"}}, "failed": {"Tauc gap, between like materials": "an error in a change of 29%, against a bar of 9% and 24% for predicting no change"}}, "atoms_in_the_cell": {"Ge": 24, "Sb": 28, "Se": 25, "Te": 27}, "density_g_per_cm3": 5.413, "youngs_modulus_gpa": 26.579, "mean_coordination": 2.846, "mean_bond_length_angstrom": 2.698, "formation_energy_ev_per_atom": -0.046, "refractive_index": 4.878, "tauc_gap_ev": 0.728, "bulk_modulus_gpa": 19.27, "shear_modulus_gpa": 10.463, "hse06_gap_between_levels_at_gamma_ev": 1.156, "failures": ["It gave no response to a field. The electrons didn't reach self-consistency."], "structure_from_the_learned_potential": {"cubic_cell_side_angstrom": 14.724, "positions_angstrom": {"Ge": [[13.976, 7.253, 0.187], [8.795, 8.049, 0.148], [4.736, 12.801, 7.078], [2.617, 9.912, 13.049], [1.586, 6.408, 7.811], [6.895, 14.322, 9.198], [1.145, 5.239, 0.766], [3.983, 0.5, 7.021], [2.201, 12.538, 0.649], [6.855, 4.416, 1.175], [12.141, 8.027, 3.813], [9.982, 6.332, 6.333], [4.456, 4.195, 12.891], [5.049, 0.381, 0.064], [6.989, 4.158, 4.9], [4.995, 0.261, 12.336], [2.775, 5.951, 4.547], [2.32, 2.884, 12.413], [13.264, 3.926, 12.957], [0.983, 9.227, 3.241], [8.104, 7.387, 9.21], [13.361, 0.057, 12.676], [4.007, 2.158, 5.16], [5.908, 11.546, 0.03]], "Sb": [[4.901, 7.709, 0.532], [9.964, 3.692, 3.366], [0.826, 2.907, 6.53], [11.777, 5.813, 10.276], [8.42, 14.646, 12.4], [7.423, 4.825, 9.198], [14.522, 11.831, 1.704], [4.538, 4.643, 6.155], [10.593, 7.747, 8.46], [12.519, 10.503, 8.843], [11.319, 3.266, 9.094], [4.321, 13.132, 3.642], [1.646, 1.873, 3.83], [12.948, 0.96, 4.524], [4.22, 9.032, 9.37], [2.861, 4.203, 8.743], [9.193, 3.888, 7.077], [10.238, 12.252, 8.281], [12.549, 11.163, 4.389], [6.24, 12.848, 11.368], [0.818, 12.597, 7.013], [12.826, 13.362, 6.294], [13.701, 10.981, 13.783], [10.837, 14.417, 1.012], [8.425, 7.925, 4.769], [1.156, 6.702, 11.401], [10.069, 10.285, 5.818], [9.302, 10.075, 11.991]], "Se": [[1.45, 9.212, 0.209], [7.091, 12.981, 7.236], [3.179, 8.1, 3.662], [7.879, 7.95, 11.516], [8.471, 11.016, 9.739], [6.354, 5.711, 3.058], [12.068, 6.032, 5.271], [6.907, 6.173, 14.212], [4.835, 9.032, 12.961], [14.453, 7.076, 9.162], [6.732, 1.919, 12.079], [2.488, 4.407, 2.756], [4.449, 11.188, 5.382], [8.796, 3.092, 1.08], [1.566, 9.407, 11.0], [2.772, 8.433, 7.303], [12.995, 2.746, 6.622], [2.794, 0.704, 11.566], [2.657, 12.305, 13.046], [3.949, 11.248, 1.795], [5.498, 1.484, 8.583], [14.251, 7.18, 2.724], [2.992, 5.924, 13.976], [0.641, 5.902, 5.676], [2.912, 0.07, 1.166]], "Te": [[9.362, 0.273, 9.696], [1.574, 13.572, 4.299], [9.428, 4.25, 11.125], [12.605, 3.561, 2.264], [13.587, 14.539, 1.644], [14.412, 12.379, 9.962], [13.04, 0.05, 9.98], [3.631, 11.964, 9.245], [7.075, 13.863, 1.073], [6.464, 8.499, 7.538], [14.56, 9.704, 5.729], [11.463, 12.85, 13.303], [11.519, 1.929, 13.086], [9.887, 6.962, 2.453], [8.72, 12.256, 4.362], [1.589, 0.508, 8.118], [11.975, 5.308, 0.197], [6.269, 1.7, 3.993], [0.613, 3.711, 10.581], [4.712, 2.925, 0.667], [10.133, 0.929, 4.195], [11.976, 9.372, 11.367], [0.578, 2.742, 14.466], [3.926, 6.16, 10.529], [11.977, 9.195, 0.319], [10.05, 11.828, 1.946], [7.071, 9.598, 1.6]]}}, "structure_relaxed_by_dft": {"cubic_cell_side_angstrom": 14.802, "positions_angstrom": {"Ge": [[13.802, 7.245, 0.293], [8.802, 7.981, 0.154], [4.998, 13.011, 7.055], [2.596, 9.946, 12.995], [1.696, 6.454, 7.847], [7.021, 14.559, 9.297], [1.061, 5.279, 0.793], [4.09, 0.558, 7.115], [2.297, 12.428, 0.564], [6.724, 4.412, 1.034], [12.021, 8.034, 3.954], [10.019, 6.268, 6.475], [4.421, 4.139, 13.029], [5.049, 0.304, 0.014], [7.144, 4.748, 4.691], [5.007, 0.269, 12.379], [2.811, 5.93, 4.553], [2.333, 2.806, 12.551], [13.547, 4.136, 12.97], [0.838, 9.156, 3.201], [8.165, 7.577, 9.226], [13.506, 0.042, 12.805], [4.048, 2.202, 5.271], [5.848, 11.4, 14.653]], "Sb": [[4.946, 7.743, 0.606], [9.854, 3.694, 3.406], [0.811, 2.812, 6.81], [11.818, 5.927, 10.33], [8.449, 0.12, 12.557], [7.438, 5.003, 9.291], [14.689, 11.889, 1.719], [4.728, 4.713, 6.154], [10.687, 7.838, 8.48], [12.815, 10.311, 8.964], [11.206, 3.312, 9.313], [4.614, 13.406, 3.401], [1.596, 1.88, 4.065], [13.056, 1.089, 4.559], [4.361, 9.085, 9.379], [3.038, 4.292, 8.753], [9.149, 3.887, 7.262], [10.785, 12.296, 8.364], [12.661, 11.443, 4.487], [6.382, 13.006, 11.404], [1.012, 12.64, 7.013], [13.125, 13.584, 6.346], [13.74, 11.073, 13.903], [10.852, 14.472, 1.178], [8.077, 7.331, 4.932], [1.202, 6.734, 11.505], [10.34, 10.536, 6.023], [9.334, 10.284, 11.994]], "Se": [[1.155, 9.233, 14.689], [7.326, 13.317, 7.303], [3.074, 8.076, 3.575], [7.805, 8.192, 11.506], [8.755, 11.18, 9.673], [5.855, 5.72, 2.766], [12.039, 5.946, 5.273], [6.858, 6.155, 14.142], [4.804, 9.033, 13.026], [14.63, 7.012, 9.212], [6.632, 2.057, 12.23], [2.278, 4.384, 2.83], [4.799, 11.499, 5.293], [8.634, 3.046, 1.149], [1.698, 9.403, 10.88], [2.828, 8.496, 7.346], [13.081, 2.652, 6.847], [2.771, 0.632, 11.663], [2.642, 12.329, 12.989], [3.985, 11.023, 1.57], [5.547, 1.582, 8.728], [14.107, 7.121, 2.809], [2.965, 5.901, 14.121], [0.721, 5.868, 5.754], [2.901, 14.726, 1.08]], "Te": [[9.402, 0.512, 9.893], [1.871, 13.747, 4.372], [9.417, 4.564, 11.297], [12.395, 3.436, 2.019], [13.646, 14.574, 1.743], [14.672, 12.302, 9.994], [13.205, 14.629, 10.14], [3.869, 12.07, 9.202], [7.068, 13.829, 1.012], [6.636, 8.793, 7.5], [14.522, 9.701, 5.701], [11.45, 13.047, 13.477], [11.816, 2.133, 12.674], [9.754, 6.851, 2.488], [8.75, 12.292, 4.468], [1.686, 0.387, 8.273], [11.81, 5.305, 0.107], [6.039, 1.162, 4.015], [0.722, 3.761, 10.701], [4.627, 2.817, 0.696], [10.193, 0.902, 4.339], [12.002, 9.452, 11.533], [0.539, 2.782, 14.599], [3.983, 6.203, 10.639], [11.923, 9.291, 0.339], [10.034, 11.888, 2.039], [7.097, 9.598, 1.547]]}}, "run_times": ["melt and quench on a learned NEP in LAMMPS, and an anneal on PET-MAD-S 1.6, 6 runs (96 to 104 atoms): 1,090 to 1,253 s each on 4 vCPUs (AMD EPYC).", "r²SCAN+rVV10 relaxation in VASP, 6 runs (96 to 104 atoms): 453 to 3,054 s each on 16 vCPUs (AMD EPYC).", "r²SCAN response to a field in VASP, with no result, 2 runs: 3,677 to 15,307 s each on 16 vCPUs (AMD EPYC, Intel Xeon).", "r²SCAN+rVV10 elastic constants in VASP, 6 runs (96 to 104 atoms): 642 to 1,250 s each on 16 vCPUs (AMD EPYC, Intel Xeon).", "HSE06 levels in VASP, 4 runs (96 to 104 atoms): 164 to 304 s each on 16 vCPUs (AMD EPYC, Intel Xeon).", "r²SCAN optical spectrum in VASP, 4 runs (96 to 104 atoms): 529 to 835 s each on 16 vCPUs (AMD EPYC, Intel Xeon).", "r²SCAN response to a field in VASP, 2 runs (96 to 104 atoms): 4,219 to 6,132 s each on 16 vCPUs (AMD EPYC).", "r²SCAN+rVV10 force constants in VASP (104 atoms): 442 s on 16 vCPUs (Intel Xeon)."]}